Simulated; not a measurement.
{"formula": "Y2AuGa7", "space_group": "P4mm", "property": "relaxed structure and formation energy", "method": {"name": "r²SCAN", "program": "dft", "known_error": "On alloys and other crystals with few anions or none in our tests, it missed measured formation enthalpies by 0.05 eV per atom and volumes by 1.5% on average. Its competing phases and elements may have used any of our builds. Put on one zero, their energies agreed within 0.13 meV per atom in nine of ten, but about one magnetic run in fifty ended in another state."}, "notes": ["A learned potential took the relaxation's first steps, and DFT finished it. No distortion of lower symmetry was looked for, except any that an order of spins or orbitals brings, so the crystal may be unstable against one.", "The values with spin–orbit coupling rest on a further run, with no atom moved. All the others leave it out.", "The hull is built from a list of measured and predicted phases of these elements, in the same method. Most of those were relaxed by a learned potential and then loosely by DFT, which in a few left the potential's cell as it was.", "In our tests the cohesive energies of 22 transition metals missed by 0.4 eV per atom on average, and a compound carries its elements' errors in proportion.", "The states at the Fermi level are averaged over about 0.1 eV.", "A label such as Y1 counts that element's sites, in the structure's order.", "The formation energy is relative to hcp Y (ferromagnetic in r²SCAN, unlike the real metal; the moments lower that metal by about 40 meV per Y atom), fcc Au and α-Ga.", "Our list of phases has no other structure of this formula, so none was compared."], "values": {"formation_energy_eV_per_atom": -0.503, "energy_above_hull_meV_per_atom": 42, "cohesive_energy_eV_per_atom": 3.66, "band_gap_eV": 0.0, "states_at_fermi_level_per_eV_per_atom": 0.2, "unenhanced_sommerfeld_coefficient_mJ_per_K2_per_mol_of_atoms": 0.47, "density_g_per_cm3": 7.48, "volume_Å3_per_atom": 19.16, "magnetic_order": "none", "formation_energy_with_spin_orbit_eV_per_atom": -0.512, "band_gap_with_spin_orbit_eV": 0.0, "states_at_fermi_level_with_spin_orbit_per_eV_per_atom": 0.19, "dimensions_of_bonding": 3, "is_polar": true, "nearest_neighbours_Å": {"Ga–Ga": 2.39, "Au–Ga": 2.45, "Y–Ga": 3.21}, "neighbours": {"Y1": "16 Ga at 3.21 to 3.40 Å", "Y2": "12 Ga (4 at 3.21, 4 at 3.37 and 4 at 3.47 Å) and 4 Au at 3.26 Å", "Au": "5 Ga (1 at 2.45 and 4 at 2.58 Å) and 4 Y at 3.26 Å", "Ga1": "1 Au at 2.45 Å, 4 Ga at 2.57 Å and 4 Y at 3.21 Å", "Ga2": "5 Ga (1 at 2.39 and 4 at 2.59 Å) and 4 Y at 3.21 Å", "Ga3": "5 Ga (1 at 2.39 and 4 at 2.56 Å) and 4 Y at 3.24 Å", "Ga4": "2 Au at 2.58 Å, 6 Ga (2 at 2.59 and 4 at 2.99 Å) and 4 Y (2 at 3.39 and 2 at 3.47 Å) [distorted cuboctahedron]", "Ga5": "8 Ga (2 at 2.56, 2 at 2.57 and 4 at 2.99 Å) and 4 Y (2 at 3.37 and 2 at 3.40 Å) [distorted cuboctahedron]"}, "lowest_mixture_of_other_formulas": [{"formula": "YAuGa3", "space_group": "I4mm", "share_of_atoms": 0.5, "formation_energy_eV_per_atom": -0.614, "structure_is_by_analogy": true}, {"formula": "YGa6", "space_group": "P4/nbm", "share_of_atoms": 0.28, "formation_energy_eV_per_atom": -0.345, "structure_is_from": "the Materials Project"}, {"formula": "Y3Ga8", "space_group": "C2/m", "share_of_atoms": 0.22, "formation_energy_eV_per_atom": -0.64, "structure_is_by_analogy": true}], "energy_above_that_mixture_meV_per_atom": 42}, "structure": {"cell": {"a": 4.234, "c": 10.689}, "sites": [["Y", "1a", 0, 0, 0], ["Y", "1b", 0.5, 0.5, 0.5058], ["Au", "1a", 0, 0, 0.3856], ["Ga", "1a", 0, 0, 0.6147], ["Ga", "1b", 0.5, 0.5, 0.109], ["Ga", "1b", 0.5, 0.5, 0.8852], ["Ga", "2c", 0.5, 0, 0.2481], ["Ga", "2c", 0.5, 0, 0.7512]], "relaxed_in": "r²SCAN", "before_relaxation": {"source": "a guess, made by putting other elements into another crystal's structure, and relaxing or resizing it with learned potentials", "space_group": "P4mm", "cell": {"a": 4.231, "c": 10.726}, "sites": [["Y", "1a", 0, 0, 0], ["Y", "1b", 0.5, 0.5, 0.4924], ["Au", "1a", 0, 0, 0.3757], ["Ga", "1a", 0, 0, 0.6053], ["Ga", "1b", 0.5, 0.5, 0.1024], ["Ga", "1b", 0.5, 0.5, 0.8797], ["Ga", "2c", 0.5, 0, 0.2407], ["Ga", "2c", 0.5, 0, 0.7432]]}}, "notes_on_the_results": {"notes": ["The relaxed crystal is itself among the listed phases, one built by analogy with a form of La₂AuGa₇.", "No lower state came from starting with parallel spins.", "It has no gap, as the valence and conduction bands overlap, by at least 0.45 eV.", "With spin–orbit coupling it has no gap, as the valence and conduction bands overlap by at least 0.44 eV. Without it there is none, as they overlap by at least 0.45 eV. The two overlaps come from different k-points, so a change in them needn't all be the coupling's."]}, "run_times": {"relaxation_and_ground_state": ["The learned potential PET-MAD, first guess at the structure, which DFT may not use (10 atoms): 13 s on 4 vCPUs (AMD EPYC).", "r²SCAN single point, 5 runs (10 atoms): from 11 s (196 k-points, light settings) to 22 s (432 k-points) on 4 vCPUs (AMD EPYC), summing to 86 s.", "r²SCAN relaxation (10 atoms, 196 k-points, 5 steps): 30 s on 4 vCPUs (AMD EPYC).", "r²SCAN single point with band energies, 2 runs (10 atoms, 256 k-points): 11 s (bands at 115 k-points) and 19 s (bands at 379 k-points) on 16 vCPUs (AMD EPYC).", "r²SCAN single point with band energies, 2 runs (10 atoms, 256 k-points): 29 s (bands at 56 k-points) and 34 s (bands at 52 k-points) on 4 vCPUs (AMD EPYC).", "r²SCAN single point with density of states (10 atoms, 147 k-points, 1,176-point k-mesh for the density of states): 11 s on 16 vCPUs (AMD EPYC).", "r²SCAN+SOC single point with density of states (10 atoms, 147 k-points, 1,176-point k-mesh for the density of states): 32 s on 16 vCPUs (AMD EPYC).", "r²SCAN+SOC single point with band energies (10 atoms, 147 k-points, bands at 13 k-points): 14 s on 16 vCPUs (AMD EPYC).", "Together these used 36 vCPU-minutes."]}}